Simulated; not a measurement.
{"formula": "MgCdS2", "space_group": "P-4m2", "property": "orbital make-up of the electronic states", "method": {"name": "r²SCAN, with Löwdin's projections of the states", "program": "our DFT code", "known_error": "In our tests on 61 crystals, our DFT code and VASP agreed within 0.05 eV on a centre and 1 point on a share nine times in ten, but another choice of orbitals often changes a share by 10 to 60% of itself, and typically moves a centre by 0.1 eV, or by 0.3 for an early metal's d and 0.7 for a metal's p."}, "notes": ["Our DFT code projects the states on free atoms' orbitals, made orthogonal by Löwdin's method, and our own script averages over energy, so counts and shares are approximate.", "A shell's centre is the mean energy of the middle 80% of its filled states, over all its element's atoms, and its marks are the means around their 10% and 90% points. Its count includes its share of the bonds, so a formally empty shell has one too.", "In our tests against measurement (in arXiv:1505.05245 and arXiv:2007.11150), r²SCAN put the d states of Zn and Cd 1.6 to 3.2 eV too high.", "Energies are from the valence-band top, and states are counted down to −17 eV. A shell may have gaps between its marks, so its centre is a mean and needn't be a level. Weight in a distant band can pull a mark far out, and the centre too.", "The shares of the highest filled and the lowest empty state are means over any states that are degenerate with them. Those within 0.3 eV can differ, since a flatter band nearby can outweigh that state.", "The remaining notes are on the crystal's structure and ground state.", "The gap in r²SCAN is typically 20 to 30% too narrow, by our tests."], "caution": "Some of these results are doubtful; see the notes after them.", "values": {"filled_shells": {"Cd 4d": {"electrons_per_atom": 10.0, "centre_eV": -7.18, "lower_mark_eV": -7.4, "upper_mark_eV": -6.8}, "S 3p": {"electrons_per_atom": 5.4, "centre_eV": -1.65, "lower_mark_eV": -3.5, "upper_mark_eV": -0.5}}, "shares_within_0.3_eV_of_the_valence_band_top_percent": {"S 3p": 93, "Cd 4d": 4, "the rest": 2}, "shares_within_0.3_eV_of_the_conduction_band_bottom_percent": {"S 3p": 9, "the rest": 91}, "shares_of_the_highest_filled_state_percent": {"S 3p": 94, "Cd 4d": 5, "the rest": 1}, "shares_of_the_lowest_empty_state_percent": {"S 3p": 4, "the rest": 96}}, "structure": {"cell": {"a": 4.086, "c": 5.744}, "sites": [["Mg", "1a", 0, 0, 0], ["Cd", "1c", 0.5, 0.5, 0.5], ["S", "2g", 0, 0.5, 0.2366]], "relaxed_in": "r²SCAN", "starting_structure": "a calculated one from the Alexandria database"}, "ground_state": {"method": "r²SCAN", "program": "our DFT code", "energy_above_hull_meV_per_atom": 17, "magnetic_order": "none"}, "notes_on_the_results": {"notes": ["The rest of the states lies in shells that aren't named, such as most elements' outer s, or in no orbital, as between the atoms. At the conduction-band bottom it is so large that the named shells are a poor description. Most metals' empty p shells aren't projected on, so their neighbours' counts and shares take in part of that weight.", "The remaining notes are on the crystal's structure and ground state.", "Learned potentials relaxed some other structures of this formula and put them higher, and DFT didn't calculate them, so one may still be lower."]}, "run_times": {"this_property": ["Our DFT code, r²SCAN single point with density of states (4 atoms, 180 k-points, 1,960-point k-mesh for the density of states): 9 s on 4 vCPUs (AMD EPYC)."]}}